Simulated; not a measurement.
{"formula": "Mg3MnCl8", "space_group": "R-3m", "property": "magnetocrystalline anisotropy and orbital moments", "method": {"name": "r²SCAN with spin–orbit coupling, in the projected form, by second variation", "program": "dft", "known_error": "On insulators with first-row d³ or high-spin d⁵ ions in our tests, it missed the measured anisotropy by up to 0.35 meV per magnetic atom. On eight of those in the DFT code, second variation missed by up to 0.13 meV, which was half of that crystal's measured value, and gave the wrong sign for one with a tiny anisotropy. r²SCAN has no unique form for spins that can tilt. On 60 random magnets with small cells, in the DFT code but with older PAW data and coarser k-meshes, the spin–orbit part in its multicollinear form, which we trust less, differed from the projected form's by a median of 21%, and had the other sign for 6. In the projected form, second variation came within 10% of self-consistent runs for 56 of the 58 of those that had both."}, "notes": ["These values belong to the calculated collinear order, which may well not be the real one, and another order would have others.", "The anisotropy is for 0 K, and includes the dipolar energy. We haven't tested the orbital moments against measurements.", "An element's sites are numbered as they come in the structure.", "The remaining notes are on the crystal's structure and ground state.", "In our tests on five chlorides and bromides, the gap in r²SCAN with a U was up to 1.5 eV too narrow.", "r²SCAN+U+rVV10 can choose the wrong magnetic order, or give one to a crystal that really has none."], "structure": {"cell": {"a": 7.281, "c": 17.5}, "sites": [["Mg", "9d", 0.5, 0, 0.5], ["Mn", "3b", 0, 0, 0.5], ["Cl", "6c", 0, 0, 0.2448], ["Cl", "18h", 0.1645, 0.8355, 0.088]], "relaxed_in": "r²SCAN+U+rVV10 (U = 1.7 eV on Mn)", "starting_structure": "a calculated one from the Alexandria database"}, "values": {"anisotropy_constant_MJ_per_m3": 0.0046, "anisotropy_energy_meV_per_magnetic_atom": 0.0077, "easy_axis": "[−0.62 0.62 1]", "hard_axis": "[1 −1 0.32]", "direction_is_clear_of_the_known_error": false, "orbital_moments_μB": {"spins along [−0.62 0.62 1]": {"Mn": 0.005}, "spins along [110]": {"Mn": 0.005}}}, "ground_state": {"method": "r²SCAN+U+rVV10", "program": "dft", "energy_above_hull_meV_per_atom": 1, "magnetic_order": "antiferromagnetic"}, "notes_on_the_results": {"notes": ["In the calculated order, spins are opposed in 2/3 of the Mn–Mn pairs at 7.19 Å and in 2/3 at 7.28 Å. The real crystal's pattern can be another.", "Spin–orbit coupling is added to the collinear state by second variation. In r²SCAN the spin moments within atomic spheres are Mn ±4.45, Cl2 ±0.03 μB. This calculation leaves out the U, so its moments and gap differ from the ground state's. Without spin–orbit coupling, and on a rough k-mesh, the gap is about 3.5 eV.", "The easiest direction comes out as [−0.62 0.62 1]. Spins along [110] cost 0.0077 meV per magnetic atom more, and along [1 −1 0.32], the hardest, 0.0220. The barrier between the first two is K = 0.0046 MJ/m³. K is less than semilocal functionals usually miss by in an insulator, so which direction is easier isn't settled.", "In meV per magnetic atom, the energy along [110] less that along [−0.62 0.62 1] is made of +0.0086 from spin–orbit coupling in second variation and −0.0008 from the dipolar fields between the atoms (without a sample's shape). Half the change in each element's spin–orbit energy is Mg +0.0000, Mn +0.0036, Cl +0.0048. That splits what two elements cause together equally between them, and would add up to the first part if second order were exact.", "Orbital moments are means over a site's atoms, projected on orthogonalised (Löwdin) atomic orbitals, in second variation, and positive where parallel to the atom's spin.", "The dipolar part is summed over the spin density of the run without spin–orbit coupling. It leaves out each atom's field on itself, taking an atom to be all the points that lie nearest to it. With touching spheres as the atoms, it would be +0.0005 meV per magnetic atom, in place of −0.0008.", "In its projected form, r²SCAN sees the spin density only along the direction that is being tested, so a tilt of the spins away from that direction has no exchange field.", "The finest k-mesh has 192 points, with a smearing of 0.05 eV. The directions are compared by their free energies at that smearing. The PAW data and the cutoff, of 528 eV, are the defaults of the DFT code.", "The remaining notes are on the crystal's structure and ground state.", "The crystal's relaxation began in space group C2/m with 12 atoms in the primitive cell, and ended within 0.03 Å of the higher symmetry of space group R-3m.", "The spins lie 7.2 Å or more apart and hardly couple, so they would be paramagnetic at all but the lowest temperatures."]}, "run_times": {"this_property": ["r²SCAN single point (24 atoms, 24 k-points, spin-polarised): 19 s on 8 vCPUs (Intel Xeon).", "NumPy and SciPy, dipolar sum over the spin density: 16 s on 8 vCPUs (Intel Xeon).", "r²SCAN single point with force-theorem magnetic anisotropy, continued from the converged state, 2 runs (24 atoms, 24 k-points, spin-polarised): 49 s and 3.0 min (192-point k-mesh for the non-self-consistent bands) on 8 vCPUs (Intel Xeon).", "Together these used 35 vCPU-minutes."]}}